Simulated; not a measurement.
{"what": "The passage of one Sc atom through graphene with a divacancy whose 4 rim atoms are replaced by O.", "series": ["Metals through graphene with a divacancy whose 4 rim atoms are replaced by O (the metal changes)", "Sc through openings in graphene (the opening changes)"], "method": "Plane-wave PAW DFT in our DFT code, with a smooth cutoff about 540 eV, Gaussian smearing of 0.05 eV, a dipole correction and a search for lower electronic states at each minimum and top. Structures, and every value that names no other method, are from r²SCAN+rVV10 on a shifted 2×2 k-mesh, at its own lattice constant. The values of HSE06+rVV10, rev-vdW-DF2, RPBE are single points at those structures, and not their own minima or saddles. HSE06's rVV10 has our DFT code's own fitted damping. RPBE has no dispersion. Each value under energies includes the change that r²SCAN+rVV10 gave on a shifted 4×4 k-mesh. The periodic cell is neutral, with one guest, and the sheet free-standing, with no substrate, metal film or field. Energies are static, with no zero-point or thermal terms, and with collinear spin and no spin–orbit coupling.", "search": "The learned potential PET-MAD-S 1.6 proposed the structures: it dropped the atom on up to ten spots of each face (or of one, where they're alike) and put it at 16 random places in the sheet, all within 2.5 Å of the defect's middle, and relaxed 1 way through, of which 1 had its minima relaxed in DFT. The minima and tops given here were then relaxed in r²SCAN+rVV10, with every atom free and the cell fixed, the tops by a climbing elastic band. The atom was also dropped into the widest channel, and straight over the potential's best landing, in r²SCAN+rVV10 itself. The path is the lowest over all those hops, which may be joined through copies by symmetry. Hops that looked far lower than the highest weren't climbed. No path was tried on which the atom stays behind in place of one of the sheet's, so a lower route may exist. The hops include a band down the opening's middle, which r²SCAN+rVV10 climbed with no proposal.", "lab_check": "The barriers are unchecked, as we found no measured one for a metal's passage through a known opening. Against related measurements, mostly on supported sheets or bulk crystals, r²SCAN+rVV10 missed two of our marks. Taking a top under the free atom's energy plus 0.3 eV as passable, it gave 4 of 5 reported outcomes (3 of them inferred with DFT's help), but not the only one that was blocked, Au at bilayer silica. For K on graphene it gave a binding 46% (0.46 eV) stronger, and a height just over 7% lower, than those on graphite, against marks of 25% and 7%. It met our marks on 6 bond lengths in graphene's holes (1.2% off on average; 4 are EXAFS fits of N-doped carbon powders) and on adatoms' sites and magnetism (5 of 6 right, but not Co's site).", "known_errors": "The search can miss a lower path or minimum. A second one, with other random starts and twice the effort, moved 5 of 58 random cases' barriers by over 0.1 eV: one down by 0.4 eV (53%), and four up by 8 to 14%. Another learned potential led DFT to a barrier over 0.1 eV lower in 2 of 27 (by 4 to 5%), and to such a deeper minimum in 1 of 28 (by 7% of its binding). Cells about twice as large moved 10 barriers by 0.05 eV on average (1.5% of their mean, but 45% of the smallest), and their binding energies by up to 7%, though the cases that depend most on the k-mesh weren't among them. In 4 cases VASP, on the same structures, differed by up to 0.02 eV in the barrier (at most 8%) and up to 0.13 eV in the binding energy (29% of that one).", "definitions": "A minimum counts if the guest has pulled none of the sheet's atoms from its place and lies within 3.3 Å of the defect's axis, or else only where no other was found. A landing is the lowest such one that an atom dropped from that side relaxed into, which can lie within the sheet, or at which the proposed paths stopped at over 0.5 Å from the middle on that side, if the way from there has the same top. A barrier is the path's top over that landing, so it leaves out the energy to get away again afterwards. The binding energy is the free atom's and the empty sheet's, less that of the deepest minimum that counts, which needn't lie on the path. A height is over the sheet's middle plane, as that lies about the atom. The solid metal is hcp Sc.", "empty_sheet": {"cell": "C66O4", "unstrained_lattice_constant_A": 2.455, "faces_are_alike": true, "widest_straight_channel_radius_to_the_nuclei_A": 1.9, "buckling_A": 0.01, "cell_moment_muB": {"r²SCAN+rVV10": 0.0, "HSE06+rVV10": 0.0, "rev-vdW-DF2": 0.0, "RPBE": 0.0}, "work_function_of_the_upper_face_eV": 3.96, "about": "This is the lowest form that was found from starts near the plain cut. One whose atoms have hopped to other sites could be lower.", "largest_move_as_the_opening_relaxed_A": 0.1}, "free_atom_moment_muB": {"r²SCAN+rVV10": 1.0, "HSE06+rVV10": 1.0, "rev-vdW-DF2": 1.0, "RPBE": 1.0}, "outcome": "In r²SCAN+rVV10 the opening holds the atom 3.2 eV more tightly than the perfect sheet does, so getting away costs more than passing. In its deepest minimum the guest has opened a bond of the sheet, and pushed one O 1.5 Å from its site. That minimum still counts, as each atom keeps at least half of its bonds.", "energies": {"barrier_from_above_eV": {"r²SCAN+rVV10": 0.78, "HSE06+rVV10": 0.91, "rev-vdW-DF2": 0.76, "RPBE": 0.67}, "binding_energy_eV": {"r²SCAN+rVV10": 4.74, "HSE06+rVV10": 4.22, "rev-vdW-DF2": 4.54, "RPBE": 3.77}, "top_over_the_free_atom_eV": {"r²SCAN+rVV10": -3.48, "HSE06+rVV10": -2.85, "rev-vdW-DF2": -3.3, "RPBE": -2.7}, "top_over_the_deepest_minimum_eV": {"r²SCAN+rVV10": 1.26, "HSE06+rVV10": 1.36, "rev-vdW-DF2": 1.24, "RPBE": 1.07}, "deepest_minimum_over_the_solid_metal_eV": {"r²SCAN+rVV10": -0.55}, "top_over_the_solid_metal_eV": {"r²SCAN+rVV10": 0.72}, "deepest_minimum_over_an_adatom_on_the_perfect_sheet_eV": {"r²SCAN+rVV10": -3.19, "HSE06+rVV10": -3.02, "rev-vdW-DF2": -2.99, "RPBE": -2.91}, "top_over_an_adatom_on_the_perfect_sheet_eV": {"r²SCAN+rVV10": -1.92, "HSE06+rVV10": -1.65, "rev-vdW-DF2": -1.75, "RPBE": -1.84}}, "agreement": {"barrier_from_above": "The 4 functionals span 0.24 eV (31% of r²SCAN+rVV10's value), and agree on the sign.", "binding_energy": "The 4 functionals span 0.97 eV (20% of r²SCAN+rVV10's value), and agree on the sign.", "top_over_the_free_atom": "The 4 functionals span 0.78 eV (22% of r²SCAN+rVV10's value), and agree on the sign."}, "rates": {"about": "log₁₀ of the passages a second of an atom at the upper landing, by Arrhenius's law with an assumed, and not calculated, attempt frequency of 10¹³ per second. It leaves out getting away on the far side, and the atom's leaving by easier ways.", "at_100_C": {"r²SCAN+rVV10": 2.5, "HSE06+rVV10": 0.7, "rev-vdW-DF2": 2.7, "RPBE": 4.0, "spread_in_decades": 3.2}, "at_400_C": {"r²SCAN+rVV10": 7.2, "HSE06+rVV10": 6.2, "rev-vdW-DF2": 7.3, "RPBE": 8.0, "spread_in_decades": 1.8}}, "landing_from_above": {"height_A": 0.32, "nearest_neighbours_A": {"O": [1.92, 2.09, 2.24], "C": [2.24, 2.25, 2.51]}, "guest_hirshfeld_moment_muB": 0.0, "guest_bader_charge_e": 1.92, "sheet_bonds_opened": ["C–O from 1.38 to 2.65 Å"], "largest_move_of_a_sheet_atom_A": 1.78, "cell_moment_muB": {"r²SCAN+rVV10": 0.0, "HSE06+rVV10": 0.0, "rev-vdW-DF2": 0.0, "RPBE": 0.0}, "about_the_moments": "On the finer k-mesh r²SCAN+rVV10 gives the cell 0.44 μB, so these moments, and the splitting of any levels, come partly from the coarser one.", "work_function_of_the_upper_face_eV": 3.64}, "deepest_minimum": {"height_A": -0.32, "nearest_neighbours_A": {"O": [1.91, 2.13, 2.19, 2.46], "C": [2.12, 2.49, 2.65]}, "guest_hirshfeld_moment_muB": 0.0, "guest_bader_charge_e": 1.9, "sheet_bonds_opened": ["C–O from 1.38 to 2.61 Å"], "largest_move_of_a_sheet_atom_A": 1.55, "cell_moment_muB": {"r²SCAN+rVV10": 0.0, "HSE06+rVV10": 0.0, "rev-vdW-DF2": 0.0, "RPBE": 0.0}, "about_the_moments": "On the finer k-mesh r²SCAN+rVV10 gives the cell 0.42 μB, so these moments, and the splitting of any levels, come partly from the coarser one.", "work_function_of_the_upper_face_eV": 3.8}, "top_of_the_path": {"height_A": -0.33, "nearest_neighbours_A": {"O": [1.95, 2.09], "C": [2.09, 2.25, 2.48, 2.51]}, "guest_hirshfeld_moment_muB": 0.04, "guest_bader_charge_e": 1.87, "sheet_bonds_opened": ["C–O from 1.38 to 2.70 Å"], "largest_move_of_a_sheet_atom_A": 1.82, "cell_moment_muB": {"r²SCAN+rVV10": 1.0, "HSE06+rVV10": 1.0, "rev-vdW-DF2": 0.9, "RPBE": 0.97}, "work_function_of_the_upper_face_eV": 4.15, "energy_of_bending_the_sheet_alone_eV": 5.77}, "path": {"about": "From above to below, in r²SCAN+rVV10, without the finer mesh. Energies count from the landing from above, and the images' include the smearing's entropy.", "steps": [{"minimum_eV": 0.0, "height_A": 0.32, "nearest_neighbours_A": {"O": [1.92, 2.09, 2.24], "C": [2.24, 2.25, 2.51]}}, {"hop": "climbed", "top_eV": 0.73, "images_height_A": [0.32, -0.33, 0.01, 0.35, -0.32], "images_eV": [0.0, 0.73, 0.31, 0.6, 0.0], "images_cell_moment_muB": [0.0, 1.0, 0.0, 1.0, 0.0], "its_dips_relaxed": [{"minimum_eV": 0.31, "height_A": 0.01, "nearest_neighbours_A": {"O": [2.03, 2.03], "C": [2.14, 2.14, 2.47, 2.64, 2.65]}}]}, {"minimum_eV": 0.0, "height_A": -0.32, "nearest_neighbours_A": {"O": [1.92, 2.09, 2.24], "C": [2.24, 2.25, 2.51]}}], "higher_paths_tops_eV": [1.36, 1.98]}, "structures": {"about": "Cartesian positions in Å, from r²SCAN+rVV10, of the guest and of 24 of the sheet's atoms about its way.", "cell": [[14.728, 0.0, 0.0], [-7.364, 12.755, 0.0], [0.0, 0.0, 14.0]], "empty": ["C -1.78 2.49 0.00", "O -0.58 1.81 0.00", "C -1.82 3.88 0.00", "O 0.58 -1.81 0.00", "C 1.78 -2.49 0.00", "O 1.86 0.41 0.00", "C 3.04 -0.30 0.00", "C 0.63 2.48 0.00", "C 1.84 1.78 0.00", "C -0.59 4.62 0.00", "C 0.63 3.90 0.00", "C 2.98 -1.72 0.00", "C 4.27 0.37 0.00", "C 3.06 2.49 0.00", "C -4.27 -0.37 0.00", "C -4.30 -1.79 0.00", "C -3.06 -2.49 0.00", "C -3.04 0.30 0.00", "O -1.86 -0.41 0.00", "C -4.24 2.45 0.00", "C -2.98 1.72 0.00", "C -0.63 -3.90 0.00", "C -1.84 -1.78 0.00", "C -0.63 -2.48 0.00"], "landing_from_above": ["Sc -0.24 0.79 -0.12", "C -1.78 2.39 0.23", "O -0.05 1.85 -1.70", "C -1.81 3.80 -0.01", "O 0.52 -1.75 0.05", "C 1.78 -2.47 -0.04", "O 1.93 0.46 -0.58", "C 3.09 -0.30 -0.23", "C 0.83 2.55 -0.98", "C 1.98 1.87 -0.55", "C -0.61 4.56 -0.29", "C 0.66 3.92 -0.52", "C 2.97 -1.71 -0.12", "C 4.29 0.38 -0.08", "C 3.14 2.53 -0.17", "C -4.33 -0.38 0.29", "C -4.34 -1.80 0.23", "C -3.11 -2.50 0.21", "C -3.16 0.33 0.32", "O -1.91 -0.41 0.26", "C -4.29 2.45 0.25", "C -3.04 1.74 0.30", "C -0.64 -3.90 0.12", "C -1.88 -1.82 0.21", "C -0.66 -2.48 0.13"], "deepest_minimum": ["Sc -0.02 0.63 -0.43", "C -1.90 2.48 -0.69", "O -0.99 1.89 -1.49", "C -1.82 3.86 -0.31", "O 0.56 -1.75 -0.15", "C 1.81 -2.47 -0.01", "O 1.93 0.42 0.54", "C 3.11 -0.31 0.26", "C 0.70 2.43 0.42", "C 1.94 1.87 0.48", "C -0.59 4.55 -0.09", "C 0.64 3.85 0.18", "C 3.00 -1.72 0.10", "C 4.32 0.37 0.24", "C 3.16 2.52 0.36", "C -4.30 -0.38 -0.13", "C -4.32 -1.80 -0.06", "C -3.09 -2.50 -0.06", "C -3.12 0.33 -0.27", "O -1.88 -0.39 -0.18", "C -4.29 2.46 -0.17", "C -3.07 1.74 -0.37", "C -0.62 -3.89 -0.05", "C -1.86 -1.80 -0.12", "C -0.64 -2.48 -0.10"], "top_of_the_path": ["Sc -0.92 0.72 -0.46", "C -1.85 2.48 0.17", "O -0.04 1.90 -1.74", "C -1.84 3.87 -0.02", "O 0.56 -1.81 0.22", "C 1.78 -2.48 0.05", "O 1.91 0.42 -0.49", "C 3.05 -0.30 -0.20", "C 0.78 2.51 -0.89", "C 1.93 1.82 -0.45", "C -0.61 4.58 -0.26", "C 0.64 3.89 -0.46", "C 2.97 -1.72 -0.07", "C 4.28 0.37 -0.08", "C 3.10 2.50 -0.14", "C -4.31 -0.37 0.13", "C -4.31 -1.78 0.22", "C -3.07 -2.50 0.30", "C -3.10 0.35 -0.02", "O -1.81 -0.55 0.94", "C -4.32 2.48 0.13", "C -3.06 1.79 0.18", "C -0.63 -3.92 0.16", "C -1.82 -1.83 0.49", "C -0.63 -2.52 0.28"]}, "run_times": ["relaxation with r²SCAN+rVV10 in our DFT code (2 atoms): 4 s on 8 vCPUs (AMD EPYC).", "starting structures, relaxed by the learned potential PET-MAD-S 1.6 (70 atoms): 58 s on 4 vCPUs (AMD EPYC).", "r²SCAN+rVV10 relaxations in our DFT code, with searches for lower electronic states, 12 runs (70 to 71 atoms): 95 to 510 s each on 16 vCPUs (AMD EPYC, Intel Xeon).", "a search for resting places and paths, by the learned potential PET-MAD-S 1.6 (71 atoms): 123 s on 8 vCPUs (Intel Xeon).", "r²SCAN+rVV10 climbing elastic band in our DFT code, with a search for lower electronic states at its top, 8 runs (71 atoms): 923 to 7,395 s each on 16 vCPUs (AMD EPYC, Intel Xeon).", "single points in our DFT code, with searches for lower electronic states, by r²SCAN+rVV10, rev-vdW-DF2, RPBE, 5 runs (1 to 71 atoms): 47 to 790 s each on 16 vCPUs (AMD EPYC, AMD EPYC 9755).", "HSE06+rVV10 single point in our DFT code, started from r²SCAN+rVV10's, with searches for lower electronic states, 3 runs (71 atoms): 32 to 71 s each on one H100.", "single points in our DFT code, with searches for lower electronic states, by r²SCAN+rVV10 (70 atoms): 140 s on 16 vCPUs (Intel Xeon).", "HSE06+rVV10 single point in our DFT code, started from r²SCAN+rVV10's, with searches for lower electronic states, 2 runs (1 to 70 atoms): 16 to 37 s each on one H200.", "r²SCAN+rVV10 relaxation of the solid metal in our DFT code (2 atoms): 23 s on 8 vCPUs (AMD EPYC)."]}